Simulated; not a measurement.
{"formula": "C12H16Cl2N4Ni", "space_group": "P2_1/c", "property": "magnetic ground state among collinear orders", "method": {"name": "r²SCAN+rVV10", "program": "dft", "known_error": "On insulators without a U in our tests, it told rightly whether a magnet has a net moment or is an antiferromagnet in 124 of 135, missed measured ordered moments by 0.4 μB on average, and gave an order to 9 of 22 that really have none. Its competing phases and elements may have used any of our builds. Put on one zero, their energies agreed within 0.13 meV per atom in nine of ten, but about one magnetic run in fifty ended in another state."}, "notes": ["The moments are spins alone, and a site's is that within a sphere whose radius is about 0.4 of its atom's shortest bond.", "Without a U, the gap in r²SCAN+rVV10 of a compound with moments on an open d shell can be several times too narrow."], "caution": "Some of these results are doubtful; see the notes after them.", "structure": {"cell": {"a": 11.371, "b": 5.626, "c": 11.797, "beta": 114.54}, "sites": [["N", "4e", 0.1425, 0.1445, 0.1604], ["N", "4e", 0.159, 0.6772, 0.497], ["H", "4e", 0.1119, 0.1926, 0.2277], ["H", "4e", 0.1367, 0.6596, 0.9546], ["H", "4e", 0.1686, 0.2954, 0.1291], ["H", "4e", 0.1865, 0.5668, 0.444], ["H", "4e", 0.3146, 0.0813, 0.3974], ["H", "4e", 0.3453, 0.0116, 0.601], ["H", "4e", 0.473, 0.7492, 0.4754], ["H", "4e", 0.4876, 0.0484, 0.8248], ["Ni", "2a", 0, 0, 0], ["C", "4e", 0.2439, 0.5273, 0.7076], ["C", "4e", 0.2519, 0.695, 0.6232], ["C", "4e", 0.3244, 0.5476, 0.8335], ["C", "4e", 0.34, 0.619, 0.1664], ["C", "4e", 0.4118, 0.7649, 0.3765], ["C", "4e", 0.4198, 0.598, 0.293], ["Cl", "4e", 0.0402, 0.1847, 0.3784]], "relaxed_in": "r²SCAN+rVV10", "starting_structure": "a measured one from the Crystallography Open Database"}, "values": {"magnetic_order": "ferromagnetic", "kind_of_order_is_decided_in_this_method": false, "net_moment_μB_per_formula_unit": 2.0, "magnetisation_T": 0.068, "site_moments_μB": {"Ni": 1.58, "Cl": 0.05}, "list_of_orders": [{"order": "spins opposed in none of the Ni–Ni pairs at 5.63 Å, none at 6.54 Å and all at 10.78 Å", "energy_meV_per_magnetic_atom": 0.0}, {"order": "parallel spins", "energy_meV_per_magnetic_atom": 0}, {"order": "spins opposed in all of the Ni–Ni pairs at 5.63 Å, half at 6.54 Å and half at 10.78 Å", "energy_meV_per_magnetic_atom": 0.0}, {"order": "spins opposed in none of the Ni–Ni pairs at 5.63 Å, half at 6.54 Å and half at 10.78 Å", "energy_meV_per_magnetic_atom": 0.1}]}, "ground_state": {"method": "r²SCAN+rVV10", "program": "dft", "energy_above_hull_meV_per_atom": 139}, "notes_on_the_results": {"notes": ["By their coarse meshes of k-points, the list's energies can be several meV off.", "The lowest orders that were compared lie within 1 meV per magnetic atom of each other, so in this method the crystal would order only below about 10 K, if at all, unless other pairs of spins couple more strongly.", "Its volume ends 6% smaller than in the measured structure from which it began. The calculation leaves out thermal and zero-point expansion.", "The magnetic order is undecided, since the lowest states are too close to rank with confidence. One of them has opposed spins and no net moment, and the values are for another.", "This is the lowest state found from seven collinear starts. The list's distances and energies, per Ni, are from rougher runs with fewer k-points, on the structure relaxed from parallel spins. The gap depends on the order: in r²SCAN+rVV10 and on the same k-points, another state, with opposed spins and no net moment, has a gap that is 0.07 eV wider. The list leaves out further states, from +0.2 up."]}}